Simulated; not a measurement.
{"formula": "La2MgPt3Zn4", "space_group": "P-4m2", "property": "optical response and colour of a metal", "method": {"name": "r²SCAN", "program": "dft", "known_error": "In our tests on 21 metals, its reflectance near 633 nm missed the measured one by 4 percentage points in the median, but by 19 to 28 in copper, TiN and AuAl₂, and in an earlier test by 38 in VN."}, "notes": ["The spectrum is that of independent particles, without local fields or spin–orbit coupling. The free electrons' damping isn't calculated, but taken as 0.1 eV. The transitions between bands are smeared by 0.1 eV, and their lifetimes, which would smooth peaks and dips, are left out.", "A reflectance is a flat surface's at normal incidence, and the colour is that of its mirror reflection in daylight. They and ε are means over polarisations. The film is free-standing and has that mean ε, and the sunlight is AM1.5G. The sphere is far smaller than the wavelength, and a value for a range is a mean over photon energy. The dip is the lowest clear local minimum from 390 to 750 nm, and its place is only rough.", "r²SCAN misplaces the f levels of La, so the transitions from or to them are unreliable.", "The lowest plasmon is taken as the first energy at which ε₁ rises through zero with an ε₂ under 2, or under 5 if that zero is sharp. The strongest peak of energy loss can lie far higher. Over 8 eV ε₁ often grazes zero, so the plasmon can be many eV wide, and another zero could have counted. Its energy hasn't been tested against measurement."], "values": {"unscreened_plasma_energy_of_free_electrons_eV": 4.11, "least_unscreened_plasma_energy_over_polarisations_eV": 2.82, "polarisation_of_plasmon_and_onset": "across c", "lowest_plasmon_eV": 12.26, "interband_onset_eV": null, "reflectance_percent": {"450 nm": 41, "550 nm": 53, "633 nm": 63, "650 nm": 64}, "permittivity_at_633_nm": {"ε1": -8.0, "ε2": 12}, "dip_in_reflectance": {"wavelength_nm": 440, "reflectance_percent": 41}, "interband_ε2": {"0.5 eV": 76, "0.75 eV": 58, "1 eV": 47, "1.25 eV": 29, "1.5 eV": 23, "2 eV": 12, "3 eV": 11, "5 eV": 5.4}, "plasmonic_quality_−ε1/ε2_at_633_nm": 0.65, "colour_CIELAB": {"L*": 79, "a*": 2, "b*": 12, "C*": 12}, "sunlight_absorbed_by_an_opaque_piece_percent": 36, "daylight_through_a_10_nm_film_percent": 36, "width_of_hyperbolic_range_eV": 0.0, "absorption_of_a_small_sphere_in_water_um2_per_um3": {"400 to 700 nm": 23, "700 to 1350 nm": 4.5}, "mean_interband_ε2_from_800_to_2500_nm": 44}, "structure": {"cell": {"a": 4.098, "c": 11.738}, "sites": [["La", "2g", 0, 0.5, 0.2643], ["Mg", "1a", 0, 0, 0], ["Pt", "1b", 0.5, 0.5, 0], ["Pt", "2g", 0, 0.5, 0.6377], ["Zn", "1c", 0.5, 0.5, 0.5], ["Zn", "1d", 0, 0, 0.5], ["Zn", "2g", 0, 0.5, 0.8592]], "relaxed_in": "r²SCAN", "starting_structure": "a calculated one from the Alexandria database"}, "ground_state": {"method": "r²SCAN", "program": "dft", "energy_above_hull_meV_per_atom": 54, "magnetic_order": "none"}, "notes_on_the_results": {"notes": ["The free electrons' plasma energy is 4.11 eV (4.6 across c and 2.8 along c). The plasmon is given for light polarised across c, where the crystal conducts best. With the transitions between bands, the lowest plasmon lies at 12.26 eV, where that polarisation's ε₁ rises through zero and ε₂, with the free electrons' part, is 1.3.", "Up to 8 eV, the mean ε₂ of the transitions between bands has a local peak of 11 at 3.5 eV. For light polarised across c, the ε₂ of the transitions between bands is already over 1 at 0.3 eV, the lowest energy that is looked at, so no onset is given. A clear window, in which it stays under 1 just above the plasmon, is looked for only where the plasmon lies under 5 eV.", "At 633 nm, by axis, ε is −6.6 + 13i across c and −11 + 10i along c. Depending on the polarisation, it reflects 59% across c and 70% along c, a contrast of 11 points.", "Between 0.5 and 5 eV, a small sphere of it in water absorbs with its most prominent peak at 2.64 eV, where its cross-section for each volume is 31 μm² per μm³ and ε is −1.7 + 7.2i. By 5 eV that cross-section has risen further, to 95. The sphere's plasmon needs ε₁ near −3.5 and a small ε₂.", "From 2.77 eV to 3.75 eV, ε₁ is negative for one polarisation and positive for another. But to count as hyperbolic it has to be larger in size than ε₂ in both, and no such range is 0.05 eV wide. Within that stretch it comes nearest at 3.52 eV, where ε is −2.3 + 11i across c and 2.7 + 12i along c."]}, "run_times": {"this_property": ["r²SCAN single point with independent-particle optics (10 atoms, 324 k-points, 162-point k-mesh for the optics, 168 bands, k·p interpolation between the k-points): 2.3 min on 4 vCPUs (AMD EPYC)."]}}